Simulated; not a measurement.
{"formula": "Fe3NiPt6", "space_group": "P2_1/m", "property": "magnetic ground state among collinear orders", "method": {"name": "r²SCAN", "program": "dft", "known_error": "On metals of V to Ni other than oxides and halides in our tests, it told rightly whether a magnet has a net moment or is an antiferromagnet in 82 of 96, made strong magnets' net moments 14% too large on average, and gave moments to 13 of 22 that have no magnetic order. Its competing phases and elements may have used any of our builds. Put on one zero, their energies agreed within 0.13 meV per atom in nine of ten, but about one magnetic run in fifty ended in another state."}, "notes": ["The moments are spins alone, and a site's is that within a sphere whose radius is about 0.4 of its atom's shortest bond.", "A label such as Fe1 counts that element's sites, in the structure's order.", "The values with spin–orbit coupling rest on a further run, with no atom moved and the spins started along c. All the others leave it out.", "Moments that are too large can reverse the polarisation's sign, as they do in iron.", "r²SCAN puts the magnetic metals Cr, Fe and Co too low in energy beside many of their compounds, so one that has been made can seem unstable, most of all where that element is among its competing phases.", "In our tests r²SCAN made most magnetic metals' net moments too large, a few by over half. A weak moment can be several times too large, and even a large one may not be real."], "caution": "Some of these results are doubtful; see the notes after them.", "structure": {"cell": {"a": 7.222, "b": 4.382, "c": 9.486, "beta": 110.09}, "sites": [["Fe", "2e", 0.0984, 0.25, 0.237], ["Fe", "2e", 0.2941, 0.25, 0.0275], ["Fe", "2e", 0.6911, 0.25, 0.6269], ["Ni", "2e", 0.8975, 0.25, 0.4317], ["Pt", "2e", 0.0793, 0.25, 0.7186], ["Pt", "2e", 0.2861, 0.25, 0.5261], ["Pt", "2e", 0.493, 0.25, 0.3293], ["Pt", "2e", 0.4976, 0.25, 0.8357], ["Pt", "2e", 0.7104, 0.25, 0.1397], ["Pt", "2e", 0.8964, 0.25, 0.928]], "relaxed_in": "r²SCAN", "starting_structure": "a calculated one from the Alexandria database"}, "values": {"magnetic_order": "ferromagnetic", "kind_of_order_is_decided_in_this_method": true, "net_moment_μB_per_formula_unit": 13.3, "magnetisation_T": 1.1, "site_moments_μB": {"Fe1": 3.35, "Fe2": 3.46, "Fe3": 3.37, "Ni": 0.96, "Pt1": 0.45, "Pt2": 0.44, "Pt3": 0.46, "Pt4": 0.4, "Pt5": 0.46, "Pt6": 0.43}, "spin_polarisation_at_fermi_level_percent": -49, "with_spin_orbit": {"sizes_of_spin_moments_μB": {"Fe": {"from": 3.35, "to": 3.45}, "Ni": 0.95, "Pt": 0.43}, "net_spin_moment_μB_per_formula_unit": 13.22}, "without_it_on_the_same_k_points": {"sizes_of_spin_moments_μB": {"Fe": {"from": 3.36, "to": 3.47}, "Ni": 0.98, "Pt": 0.45}, "net_spin_moment_μB_per_formula_unit": 13.39}, "list_of_orders": [{"order": "parallel spins", "energy_meV_per_magnetic_atom": 0}, {"order": "spins opposed in none of the Fe1–Fe3 pairs at 2.73 Å, none of the Fe1–Fe2 pairs at 2.81 Å, all of the Fe3–Fe3 pairs at 3.69 Å, none of the Fe1–Fe2 pairs at 3.77 Å and all of the Fe2–Fe2 pairs at 3.87 Å", "energy_meV_per_magnetic_atom": 42}, {"order": "spins opposed in none of the Fe1–Fe3 pairs at 2.73 Å, none of the Fe1–Fe2 pairs at 2.81 Å, all of the Fe3–Fe3 pairs at 3.69 Å, none of the Fe1–Fe2 pairs at 3.77 Å and none of the Fe2–Fe2 pairs at 3.87 Å", "energy_meV_per_magnetic_atom": 52}, {"order": "spins opposed in all of the Fe1–Fe3 pairs at 2.73 Å, none of the Fe1–Fe2 pairs at 2.81 Å, all of the Fe3–Fe3 pairs at 3.69 Å, none of the Fe1–Fe2 pairs at 3.77 Å and none of the Fe2–Fe2 pairs at 3.87 Å", "energy_meV_per_magnetic_atom": 57}]}, "ground_state": {"method": "r²SCAN", "program": "dft", "energy_above_hull_meV_per_atom": 62}, "notes_on_the_results": {"notes": ["By their coarse meshes of k-points, the list's energies can be several meV off.", "The polarisation is averaged over about 0.1 eV, and is negative since it favours the minority spin.", "This is the lowest state found from 36 collinear starts. The list's distances and energies, per Fe or Ni atom, are from rougher runs with fewer k-points, on the structure relaxed from parallel spins. With the two compared states relaxed and with the full k-points, the best other state lies 41 meV per Fe or Ni atom higher. The list leaves out further states, from +55 up."]}}